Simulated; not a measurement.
{"formula": "Y3Sc2Al3", "space_group": "Immm", "property": "orbital make-up of the electronic states", "method": {"name": "r²SCAN, with Löwdin's projections of the states", "program": "our DFT code", "known_error": "In our tests on 61 crystals, our DFT code and VASP agreed within 0.05 eV on a centre and 1 point on a share nine times in ten, but another choice of orbitals often changes a share by 10 to 60% of itself, and typically moves a centre by 0.1 eV, or by 0.3 for an early metal's d and 0.7 for a metal's p."}, "notes": ["Our DFT code projects the states on free atoms' orbitals, made orthogonal by Löwdin's method, and our own script averages over energy, so counts and shares are approximate.", "A shell's centre is the mean energy of the middle 80% of its filled states, over all its element's atoms, and its marks are the means around their 10% and 90% points. Its count includes its share of the bonds, so a formally empty shell has one too.", "Energies are from the Fermi level, and states are counted down to −17 eV. A shell may have gaps between its marks, so its centre is a mean and needn't be a level. Weight in a distant band can pull a mark far out, and the centre too.", "Densities of states are of both spins, and are converged to about 5%, except beside narrow peaks and in dips. Those at the Fermi level are averaged over about 0.1 eV, so beside a steep edge they take in its tail.", "The rest of the states lies in shells that aren't named, such as most elements' outer s, or in no orbital, as between the atoms. Most metals' empty p shells aren't projected on, so their neighbours' counts and shares take in part of that weight.", "The d shells of Y and Sc are wide enough to take in part of the neighbours' states, so their weight in the filled states and at the Fermi level can be too high."], "values": {"filled_shells": {"Y 4d": {"electrons_per_atom": 2.2, "centre_eV": -1.73, "lower_mark_eV": -4.8, "upper_mark_eV": -0.3}, "Sc 3d": {"electrons_per_atom": 1.8, "centre_eV": -0.94, "lower_mark_eV": -2.6, "upper_mark_eV": -0.2}, "Al 3p": {"electrons_per_atom": 2.3, "centre_eV": -1.97, "lower_mark_eV": -4.4, "upper_mark_eV": -0.6}}, "states_at_the_fermi_level_per_eV_per_atom": 0.65, "mean_states_per_eV_per_atom_in_ranges_from_the_fermi_level": {"−1.5 to 0 eV": 0.79, "−0.3 to 0 eV": 0.77, "0 to 0.3 eV": 0.53, "0 to 1.5 eV": 0.94}, "shares_at_the_fermi_level_percent": {"Y 4d": 40, "Sc 3d": 34, "Al 3p": 15, "the rest": 11}, "states_at_the_fermi_level_per_eV_per_atom_of_its_element": {"Y 4d": 0.7, "Sc 3d": 0.88, "Al 3p": 0.26}}, "structure": {"cell": {"a": 3.564, "b": 5.122, "c": 20.924}, "sites": [["Y", "2a", 0, 0, 0], ["Y", "4j", 0.5, 0, 0.3772], ["Sc", "4i", 0, 0, 0.2349], ["Al", "2c", 0.5, 0.5, 0], ["Al", "4j", 0.5, 0, 0.1253]], "relaxed_in": "r²SCAN", "starting_structure": "a calculated one from the Alexandria database"}, "ground_state": {"method": "r²SCAN", "program": "our DFT code", "energy_above_hull_meV_per_atom": 39, "magnetic_order": "none"}, "notes_on_the_results": {"notes": ["Within 1.5 eV of the Fermi level the density of states, per eV and atom and averaged over about 0.1 eV, is highest (1.75) at +1.30 eV. Within 1.5 eV of the Fermi level it is lowest (0.42) at +0.45 eV."]}, "run_times": {"this_property": ["Our DFT code, r²SCAN single point with density of states (8 atoms, 10×10×10 k-mesh, 19×19×19 k-mesh for the density of states): 49 s on 16 vCPUs (AMD EPYC)."]}}